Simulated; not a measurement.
{"formula": "Pr4NS3Cl3", "space_group": "P6_3mc", "property": "lattice thermal conductivity", "of": {"temperature_K": 600}, "method": {"name": "the phonons' Boltzmann equation with three-phonon, four-phonon and isotope scattering, and wave-like tunnelling between branches, on forces from r²SCAN", "program": "Our DFT code, phono3py 4.13 and FourPhonon 1.3, with our own scripts for the force constants", "known_error": "In our tests near 300 K, some in PBEsol, crystals that were too anharmonic for this method or had imaginary modes came out at 0.3 to 4 times the measured value."}, "notes": ["An element's sites are numbered in the order in which the structure lists them.", "Wavevectors q are in the reciprocal axes of the conventional cell.", "Our tests of these vibrations against measurement had no crystal with a partly filled 4f shell in the core.", "The remaining notes are on the crystal's structure and ground state.", "Pr is calculated as trivalent, with its 4f electrons held in the core, so their moment and levels are left out. Its PAW file is pslibrary's, regenerated with an added f projector that was set by agreement with VASP.", "The gap in r²SCAN is usually too narrow, but the 4f levels that are left out, above all Pr's and Tb's, can really lie inside a wide gap, and make the real one narrower still."], "caution": "Some of these results are doubtful; see the notes after them.", "values": {"conductivity_W_per_m_K": null}, "structure": {"cell": {"a": 9.407, "c": 6.938}, "sites": [["Pr", "2b", "1/3", "2/3", 0], ["Pr", "6c", 0.2014, 0.7986, 0.4639], ["N", "2b", "1/3", "2/3", 0.3438], ["S", "6c", 0.4682, 0.5318, 0.743], ["Cl", "6c", 0.1312, 0.8688, 0.0729]], "relaxed_in": "r²SCAN", "starting_structure": "a measured one from the Crystallography Open Database"}, "ground_state": {"method": "r²SCAN", "program": "our DFT code", "energy_above_hull_meV_per_atom": 0, "magnetic_order_without_4f_moments": "none"}, "notes_on_the_results": {"notes": ["The conductivity isn't settled, since at 600 K the calculated widths of its phonons are on average 14.1% of their frequencies, and we trust this perturbation theory only up to 8%. Without four-phonon scattering, whose calculated rates are unsure once they are so high, the mean width would be 8.5%. The fitted force constants give no imaginary phonon.", "The solution itself came to 0.48 W/(m K), as a mean over directions. That and the figures below may be far off, and count as no values. In our tests, crystals that were too anharmonic mostly came out at 0.4 to 0.9 times their measured conductivities, but CuI at 4 times. The force constants were fitted to the forces in 64 randomly displaced supercells, with Born charges found by perturbation theory in our DFT code with r²SCAN.", "By direction, the solution came to 0.43 W/(m K) in the plane of a and b, and 0.59 along c.", "The heat capacity is 1.67 MJ/(m³ K). In displacements as large as classical thermal motion's, the cubic forces are 23% of the harmonic ones. The strongest bonds set that figure, which says little of a loosely held atom. Over all the modes, most of which carry little heat, the phonons' widths are on average 14.1% of their frequencies, and would be 8.5% without four-phonon scattering. Four-phonon collisions make 34% of the scattering of those that carry the heat.", "Half of the heat is carried by phonons below 52 cm⁻¹, and nine tenths below 258, in a spectrum that reaches 540 and whose widest gap runs from 293 to 463. Half is carried by free paths of over 1.1 nm, in modes that hold 1.5% of the heat capacity. Half is carried by phonons that are faster than 1.5 km/s, and half by those that live longer than 0.83 ps. These medians follow whichever modes still carry the heat, so more scattering can raise them.", "By frequency, in steps of 50 cm⁻¹ from zero, the shares of the heat are 49, 12, 16, 7, 5, 6, 0, 0, 0 and 2%, with 4% above 500. By branch, counted from the lowest at each wavevector, the first 6 carry 15, 16, 16, 1, 3 and 1%, and the other 60 together 48%.", "These are the 8 modes with the largest shares of the heat on this mesh of 225 wavevectors, each with its number of equivalent wavevectors, its frequency, speed and lifetime, and their joint share: branch 3 at q = (0, 0, 1/9), ×2, 26 cm⁻¹, 4.8 km/s, 11 ps, 12.9%; branch 2 at q = (1/5, 0, 1/9), ×12, 24 cm⁻¹, 2.4 km/s, 2.8 ps, 6.3%; branch 1 at q = (1/5, 0, 0), ×6, 15 cm⁻¹, 1.8 km/s, 8.3 ps, 6.2%; branch 2 at q = (1/5, 0, 0), ×6, 15 cm⁻¹, 1.6 km/s, 6.2 ps, 3.8%; branch 1 at q = (1/5, 0, 1/9), ×12, 18 cm⁻¹, 1.5 km/s, 3.5 ps, 3.1%; branch 2 at q = (0, 0, 1/9), ×2, 10 cm⁻¹, 1.8 km/s, 16 ps, 2.6%; branch 1 at q = (0, 0, 1/9), ×2, 10 cm⁻¹, 1.8 km/s, 16 ps, 2.6%; branch 3 at q = (2/5, 0, 1/9), ×12, 34 cm⁻¹, 2.1 km/s, 1.6 ps, 2.0%. The modes nearest Γ also stand for the longer waves that the mesh misses, so their shares, and those of the lowest frequencies, depend on the mesh. The four-phonon rates are sampled at random, so the lifetime and share of a mode that is scattered mostly that way can be far off.", "It would be 28% higher without four-phonon scattering, the same with one isotope of each element, and the same by relaxation times, which treat every collision as resisting the flow. Tunnelling between modes gives 63% of it, or 0.30 W/(m K), which is left out of the shares of the heat above. Our own correction for the longest sound waves, which phono3py's mesh samples poorly, gives 4% of the conductivity. In grains of 100 nm, whose walls scatter every phonon, it is 0.47 W/(m K), or 98% as much. That includes 0.30 W/(m K) of tunnelling, which was calculated again with the walls' scattering added to the modes' widths. Of the heat in those grains, tunnelling aside, half is carried below 69 cm⁻¹ and nine tenths below 260, and the lowest three branches carry 42%. With tunnelling, the conductivity within such a grain is 0.42 W/(m K) along a, 0.42 along b and 0.55 along c. Tunnelling isn't calculated again for the mean values without four-phonon scattering and with one isotope of each element, but is held at 0.30 W/(m K).", "By the fitted force constants, the lowest optical mode at Γ is 36 cm⁻¹, moving the atoms mostly perpendicular to c, with 83% of its kinetic energy on Pr (77% on Pr1) and 16% on S; and the lowest mode of the waves that double the cell, at M, is 26 cm⁻¹, moving the atoms mostly perpendicular to c, with 78% of its kinetic energy on Pr (62% on Pr1 and 17% on Pr2) and 17% on S. Under 40 cm⁻¹ the fit can be off by tens of cm⁻¹, and can hide a weak instability. A mode can be low because its atoms are heavy, so these shares needn't show which atom is held most loosely.", "At 600 K its phonons are strongly damped. Heat then also shifts their frequencies, which is left out, and can change the value by a third or more. The 4f levels of Pr, which scatter phonons and hold heat in a real crystal, are left out.", "A separate calculation of its harmonic spectrum, by frozen waves, found no imaginary mode at its own wavevectors."]}, "run_times": {"this_property": ["Drawing of randomly displaced supercells: 1 s on 4 vCPUs (AMD EPYC).", "Our DFT code, r²SCAN single point, 50 runs: from 13 s (110 atoms, 1 k-point) to 40 s (110 atoms, 4 k-points) on 16 vCPUs (AMD EPYC), summing to 16 min.", "Our DFT code, r²SCAN single point, 18 runs: from 29 s (66 atoms, 2 k-points) to 35 s (88 atoms, 1 k-point) on 4 vCPUs (AMD EPYC), summing to 9.6 min.", "Our DFT code, r²SCAN DFPT permittivity and Born charges with their ground state (22 atoms, 36 k-points, 6×6×6 k-mesh for the field's response in a reduced basis): 4.9 min on 16 vCPUs (AMD EPYC).", "phono3py and FourPhonon, phonon Boltzmann transport with three-phonon scattering and randomly sampled four-phonon processes, after a fit of force constants to given forces (22 atoms, 225 three-phonon q-points): 2.1 min on 16 vCPUs (AMD EPYC).", "Together these used 6.8 vCPU-hours."]}}